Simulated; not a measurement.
{"formula": "YbOSe", "space_group": "P4/nmm", "property": "magnetic ground state among collinear orders", "method": {"name": "r²SCAN", "program": "dft", "known_error": "On compounds of Ce, Yb and the actinides in our tests, it told rightly whether a magnet has a net moment or is an antiferromagnet in 29 of 41, and gave moments to 30 of 43 that have no magnetic order. Its competing phases and elements may have used any of our builds. Put on one zero, their energies agreed within 0.13 meV per atom in nine of ten, but about one magnetic run in fifty ended in another state."}, "notes": ["The moments are spins alone, and a site's is that within a sphere whose radius is about 0.4 of its atom's shortest bond.", "The values with spin–orbit coupling rest on a further run, with no atom moved and the spins started along c. All the others leave it out.", "r²SCAN binds trivalent Yb too weakly, by about 0.6 eV for each Yb atom beyond its usual error, and divalent YbCl₂ by 0.4, in our tests against measurement. It also puts Yb's filled 4f levels too high, which narrows the gap of a compound of divalent Yb or closes it.", "r²SCAN can give a metal moments that are too large, or that the real one lacks, and can choose the wrong order."], "caution": "Some of these results are doubtful; see the notes after them.", "structure": {"origin_choice": 2, "cell": {"a": 4.027, "c": 7.089}, "sites": [["Yb", "2c", 0.25, 0.25, 0.1324], ["O", "2a", 0.75, 0.25, 0], ["Se", "2c", 0.25, 0.25, 0.5288]], "relaxed_in": "r²SCAN", "starting_structure": "a calculated one from the Alexandria database"}, "values": {"magnetic_order": "ferromagnetic", "kind_of_order_is_decided_in_this_method": false, "net_moment_μB_per_formula_unit": 0.67, "magnetisation_T": 0.14, "site_moments_μB": {"Yb": 0.66}, "spin_polarisation_at_fermi_level_percent": -91, "with_spin_orbit": {"sizes_of_spin_moments_μB": {"Yb": 0.56}, "net_spin_moment_μB_per_formula_unit": 0.59}, "without_it_on_the_same_k_points": {"sizes_of_spin_moments_μB": {"Yb": 0.66}, "net_spin_moment_μB_per_formula_unit": 0.7}, "list_of_orders": [{"order": "parallel spins", "energy_meV_per_magnetic_atom": 0}, {"order": "spins opposed in none of the Yb–Yb pairs at 3.41 Å, none at 4.03 Å, all at 5.93 Å and all at 7.07 Å", "energy_meV_per_magnetic_atom": 0.2}, {"order": "spins opposed in all of the Yb–Yb pairs at 3.41 Å, none at 4.03 Å, none at 5.93 Å and all at 7.07 Å", "energy_meV_per_magnetic_atom": 1.9}, {"order": "spins opposed in all of the Yb–Yb pairs at 3.41 Å, none at 4.03 Å, all at 5.93 Å and none at 7.07 Å", "energy_meV_per_magnetic_atom": 2.4}]}, "ground_state": {"method": "r²SCAN", "program": "dft", "energy_above_hull_meV_per_atom": 98}, "notes_on_the_results": {"notes": ["By their coarse meshes of k-points, the list's energies can be several meV off.", "The polarisation is averaged over about 0.1 eV, and is negative since it favours the minority spin.", "The magnetic order is undecided, since the lowest states are too close to rank with confidence. One of them has opposed spins and no net moment, and the values are for another.", "This is the lowest state found from 14 collinear starts. The list's distances and energies, per Yb, are from rougher runs with fewer k-points, on the structure relaxed from parallel spins. With the two compared states relaxed and with the full k-points, the best other state lies 0.1 meV per Yb higher. The list leaves out further states, from +6.2 up.", "With an open 4f shell on Yb, the crystal may really have a gap: in our tests r²SCAN left none in NaYbS₂, to which HSE06 gave 2.2 eV."]}}